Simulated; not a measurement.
{"formula": "U2Cm3O10", "space_group": "Cm", "property": "refractive index and optical absorption", "method": {"name": "r²SCAN+U by independent particles, moved to HSE06's gap, without excitons, local fields, phonons or spin–orbit coupling", "program": "dft", "known_error": "In our test on PbTe, whose gap spin–orbit coupling nearly closes, this method falsely made it a solar cell of 28% efficiency."}, "notes": ["Spin–orbit coupling, which is left out, splits a partly filled f shell, and may change the gap and this spectrum markedly.", "The onsets share the error of HSE06's gap. In our tests on four magnetic dioxides of actinides, HSE06 missed the measured gap by 0.3 eV on average.", "Coordinates of k are in the reciprocal axes of the conventional cell.", "The remaining notes are on the crystal's structure and ground state.", "Nearly all the compounds of Cm from which the hull is built are copies of like elements' compounds, so a missing competing phase is likelier than usual.", "The ground state's moments on uranium are the spins alone, without the orbital moments that spin–orbit coupling brings. The real moments on uranium, and their order, may be quite different, or they may vanish.", "The ground state's two gaps alone don't show whether spin–orbit coupling has inverted the bands.", "In our tests on UO₂, CeO₂ and CeF₃, the gap in r²SCAN+U was about 1 to 3 eV too narrow (against the measured gaps in Chen and Kaltsoyannis, J. Phys. Chem. C 126, 11426, 2022; Lukens et al., Chemical Science, 2023; and Itoh et al., Journal of Luminescence, 2009).", "With spin–orbit coupling a gap in r²SCAN+U is usually too narrow, unless the bands are inverted, so it needn't be nearer the real one than the gap without.", "r²SCAN+U can choose the wrong magnetic order, or give one to a crystal that really has none.", "With a U, an order of the f orbitals can distort a crystal far more than it really does."], "caution": "Some of these results are doubtful; see the notes after them.", "values": {"refractive_index_at_long_wavelengths": 2.4, "electronic_permittivity": 5.76, "refractive_index_at_589_nm": 2.61, "refractive_index_at_589_nm_by_polarisation": {"along b": 2.55, "along a": 2.62, "perpendicular to the ab plane": 2.66}, "birefringence_at_long_wavelengths": 0.079, "birefringence_at_589_nm": 0.103, "abbe_number": null, "onset_of_direct_absorption_at_1_per_μm_eV": 2.43, "onset_above_band_gap_eV": 0.24, "onset_of_direct_absorption_at_10_per_μm_eV": 2.5, "direct_absorption_at_589_nm_per_μm": 0, "efficiency_of_an_ideal_solar_cell_0.5_μm_thick_by_direct_absorption_percent": 12.9}, "structure": {"cell": {"a": 11.938, "b": 5.44, "c": 8.465, "beta": 132.88}, "sites": [["U", "2a", 0, 0, 0], ["U", "2a", 0.3921, 0, 0.5904], ["Cm", "2a", 0.1946, 0, 0.7926], ["Cm", "2a", 0.5935, 0, 0.3911], ["Cm", "2a", 0.7958, 0, 0.1983], ["O", "4b", 0.0894, 0.2433, 0.9055], ["O", "4b", 0.1884, 0.2271, 0.2864], ["O", "4b", 0.3048, 0.2524, 0.6902], ["O", "4b", 0.4007, 0.2637, 0.0797], ["O", "4b", 0.488, 0.2409, 0.5047]], "relaxed_in": "r²SCAN+U (U = 1 eV on uranium)", "starting_structure": "a guess, made by putting other elements into another crystal's structure, with its cell estimated from like compounds, by learned potentials and a fit to DFT's volumes"}, "ground_state": {"method": "r²SCAN+U", "program": "dft", "energy_above_hull_meV_per_atom": 14, "magnetic_order": "ferrimagnetic", "kind_of_order_is_decided_in_this_method": false}, "notes_on_the_results": {"notes": ["Spin–orbit coupling takes much of r²SCAN+U's gap, so this spectrum, which lacks it, may be far from the real one.", "Every transition is moved up by 1.27 eV, which makes the least direct gap 2.32 eV, as in HSE06. The band gap in HSE06 is 2.19 eV, and without a phonon or the flip of a spin nothing is absorbed between the two.", "The transition across r²SCAN+U's least direct gap, at the zone-boundary point k = (1, 0, −0.5), is forbidden or nearly so: its Kane energy 2|p|²/m is under 0.01 eV. No transition at that point up to 3.0 eV higher has a mean Kane energy of 1 eV.", "The polarisations' onsets lie close together: their spread, from where one reaches 1 per μm to where all do, is 0.08 eV.", "Up to 9 eV, the mean ε₂, smoothed by 0.1 eV, has peaks of 2.4 at 2.6 eV, 3.9 at 3.7 eV, 4.7 at 4.8 eV and 4.5 at 7.6 eV.", "The mean index rises by 0.2770 from 656 to 486 nm, for an Abbe number of 5.8, which doesn't count, since the crystal absorbs at or near those wavelengths.", "Sunlight (AM1.5G) offers 10.8 mA/cm² above the band gap of 2.19 eV, of which a film 500 nm thick on a mirror, with no reflection at its front, absorbs 7.4 by direct transitions. With only the radiative loss of a perfect absorber with that gap, a film's efficiency would be 12.9%. That is as uncertain as the absorption near the edge.", "The shift exceeds the gap that it corrects, so the strength of the absorption near the edge is uncertain. Where that absorption is strong, the index is uncertain too, even at long wavelengths. In a magnet one shift for all transitions is crude, and those within an ion's own shell, which colour many such crystals, are missing. With uranium and Cm, spin–orbit coupling could lower the edge by anything from almost nothing to about 1.2 eV, and no value from this spectrum is corrected for that. If p, d or f levels of uranium and Cm form a band edge, spin–orbit coupling mixes them, which can brighten a weak or forbidden transition, though not one that parity forbids. r²SCAN+U misplaces the f levels of uranium and Cm, so the transitions from or to them are unreliable.", "The remaining notes are on the crystal's structure and ground state.", "The crystal's relaxation began in space group C2/m with 15 atoms in the primitive cell, and didn't keep that symmetry.", "The crystal lies 14 meV per atom above another structure of this formula, one built by analogy with a form of La₃U₂O₁₀, in space group P1.", "The magnetic order is undecided, since the lowest states are too close to rank with confidence."]}, "run_times": {"this_property": ["HSE06 single point with band energies, 2 runs (15 atoms, 45 k-points, bands at 5 k-points, spin-polarised): 6.8 to 9.5 min each on 16 vCPUs (Intel Xeon).", "PBEsol+U single point, 2 runs (15 atoms, 18 k-points, spin-polarised): 41 to 83 s each on 4 vCPUs (Intel Xeon).", "PBEsol+U search for the lowest filling of the orbitals (15 atoms, 18 k-points, spin-polarised, light settings): 5.3 min on 4 vCPUs (Intel Xeon).", "r²SCAN+U single point with independent-particle optics, 2 runs (15 atoms, 200 k-points, spin-polarised): 59 s (1 k-point for the optics, 80 empty bands) and 19 min (105 empty bands, k·p interpolation between the k-points) on 16 vCPUs.", "Together these used 10 vCPU-hours."]}}